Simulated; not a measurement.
{"formula": "Ti5Pd4Cu", "space_group": "Pmmm", "property": "electric field gradients and quadrupole couplings", "method": {"name": "r²SCAN", "program": "our DFT code", "known_error": "In our tests on 74 crystals, none a known magnet or with a U, 83 quadrupole couplings lay typically 10% from the measured ones, but small ones can be far off, and in four salts with nearly degenerate d orbitals Fe's Mössbauer splittings were mostly 1.6 to 3 times too large."}, "notes": ["The gradients are for atoms at rest. Vzz is the tensor's principal value of largest size. A coupling is the size of eQVzz/h, for the isotope's tabulated quadrupole moment Q (Stone, IAEA, INDC(NDS)-0833, 2021). A site's number counts its element's sites in the structure's order.", "The gradients are those of the magnetic state, whose order, uneven filling of the orbitals or slight distortion can give a site a gradient or an asymmetry that the structure's symmetry forbids. Where it makes a site's atoms differ, the largest is given. An NQR line leaves out the hyperfine field of that order, which would split it.", "The remaining notes are on the crystal's structure and ground state.", "r²SCAN can give a metal moments that are too large, or that the real one lacks, and can choose the wrong order."], "caution": "Some of these results are doubtful; see the notes after them.", "structure": {"cell": {"a": 2.823, "b": 3.844, "c": 13.976}, "sites": [["Ti", "1a", 0, 0, 0], ["Ti", "2q", 0, 0, 0.2019], ["Ti", "2q", 0, 0, 0.4064], ["Pd", "2t", 0.5, 0.5, 0.1015], ["Pd", "2t", 0.5, 0.5, 0.3048], ["Cu", "1h", 0.5, 0.5, 0.5]], "relaxed_in": "r²SCAN", "starting_structure": "a calculated one from the Alexandria database"}, "values": {"sites": {"Ti1": {"Vzz_1e21_V_per_m2": -0.62, "asymmetry": 0.43, "isotope": "49Ti", "quadrupole_coupling_size_MHz": 3.73, "highest_NQR_line_MHz": 0.784}, "Ti2": {"Vzz_1e21_V_per_m2": -0.47, "asymmetry": 0.57, "isotope": "49Ti", "quadrupole_coupling_size_MHz": 2.78, "highest_NQR_line_MHz": 0.575}, "Ti3": {"Vzz_1e21_V_per_m2": -0.49, "asymmetry": 0.41, "isotope": "49Ti", "quadrupole_coupling_size_MHz": 2.95, "highest_NQR_line_MHz": 0.621}, "Pd1": {"Vzz_1e21_V_per_m2": 0.68, "asymmetry": 0.43, "isotope": "105Pd", "quadrupole_coupling_size_MHz": 10.8, "highest_NQR_line_MHz": 3.14}, "Pd2": {"Vzz_1e21_V_per_m2": 0.06, "asymmetry": 0.24, "isotope": "105Pd", "quadrupole_coupling_size_MHz": 0.92, "highest_NQR_line_MHz": 0.273}, "Cu": {"Vzz_1e21_V_per_m2": -2.77, "asymmetry": 0.35, "Vzz_axis": "along b", "isotope": "63Cu", "quadrupole_coupling_size_MHz": 14.7, "highest_NQR_line_MHz": 7.51}}}, "ground_state": {"method": "r²SCAN", "program": "our DFT code", "energy_above_hull_meV_per_atom": 49, "magnetic_order": "antiferromagnetic", "kind_of_order_is_decided_in_this_method": false}, "notes_on_the_results": {"notes": ["By Löwdin's projections, Cu's d orbitals hold 9.66 electrons, and dxy + dx²−y² − (dxz + dyz)/2 − dz² is +0.03, with z along the axis of Vzz. These counts move charge from anions to cations, so they compare only between sites with like neighbours, and to about 0.03 electron. A positive imbalance makes Vzz more positive, but uneven p orbitals, which aren't counted, often outweigh it.", "The gradient at Pd1 and Pd2 is what is left of large parts that cancel. In our repeats of gradients over 0.3 × 10²¹ V/m² that passed our other checks, our DFT code's and VASP's sizes differed by over a quarter at 3 of 36 sites of Pd and 12 of 55 of Pt.", "At Ti1, Ti2, Ti3, Pd1 and Pd2, a coarser mesh of k-points may change the gradient by up to a quarter, or by 0.04 × 10²¹ V/m² where it is small.", "The remaining notes are on the crystal's structure and ground state.", "The crystal's relaxation began in space group P4/mmm with 10 atoms in the primitive cell, and didn't keep that symmetry.", "The magnetic order is undecided, since the lowest states are too close to rank with confidence."]}, "run_times": {"this_property": ["Our DFT code, r²SCAN single point with electric field gradients, 2 runs (20 atoms, spin-polarised): 47 s (324 k-points) and 1.8 min (616 k-points) on 16 vCPUs (Intel Xeon).", "Our DFT code, r²SCAN single point (20 atoms, 324 k-points, spin-polarised): 83 s on 16 vCPUs (Intel Xeon).", "Together these used 64 vCPU-minutes."]}}